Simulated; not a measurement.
{"formula": "BaZn3ScGaO7", "space_group": "P6_3mc", "property": "relaxed structure and formation energy", "method": {"name": "r²SCAN", "program": "dft", "known_error": "On oxides and halides in our tests, it missed measured formation enthalpies by 0.07 eV per atom and volumes by 1% on average. Its competing phases and elements may have used any of our builds. Put on one zero, their energies agreed within 0.13 meV per atom in nine of ten, but about one magnetic run in fifty ended in another state."}, "notes": ["A learned potential took the relaxation's first steps, and DFT finished it. No distortion of lower symmetry was looked for, except any that an order of spins or orbitals brings, so the crystal may be unstable against one.", "The hull is built from a list of measured and predicted phases of these elements, in the same method. Most of those were relaxed by a learned potential and then loosely by DFT, which in a few left the potential's cell as it was.", "In our tests the cohesive energies of 22 transition metals missed by 0.4 eV per atom on average, and a compound carries its elements' errors in proportion.", "A label such as O1 counts that element's sites, in the structure's order.", "Our list of phases has no other structure of this formula, so none was compared.", "The gap in r²SCAN is typically 20 to 30% too narrow, by our tests."], "values": {"formation_energy_eV_per_atom": -2.399, "energy_above_hull_meV_per_atom": 0, "cohesive_energy_eV_per_atom": 4.95, "band_gap_eV": 2.99, "gap_is_direct": true, "least_direct_gap_eV": 2.99, "density_g_per_cm3": 5.54, "volume_Å3_per_atom": 12.9, "magnetic_order": "none", "dimensions_of_bonding": 3, "is_polar": true, "nearest_neighbours_Å": {"Ga–O": 1.85, "Zn–O": 1.92, "Sc–O": 2.07, "Ba–O": 2.98}, "neighbours": {"Ba": "12 O (3 at 2.98, 6 at 3.11 and 3 at 3.20 Å) [BaO₁₂ anticuboctahedron]", "Zn": "4 O (2 at 1.92 and 2 at 1.97 Å) [ZnO₄ tetrahedron, angles 106 to 116°]", "Sc": "6 O (3 at 2.07 and 3 at 2.21 Å) [ScO₆ octahedron]", "Ga": "4 O at 1.85 Å [GaO₄ tetrahedron]", "O1": "1 Ga at 1.85 Å and 3 Zn at 1.97 Å", "O2": "1 Ga at 1.85 Å, 1 Zn at 1.97 Å (Ga–O–Zn 110°), 1 Sc at 2.21 Å and 2 Ba at 3.11 Å", "O3": "2 Zn at 1.92 Å, 1 Sc at 2.07 Å and 2 Ba at 2.98 and 3.20 Å"}, "shortest_distances_of_other_pairs_Å": {"Zn–Zn": 2.99, "Zn–Ga": 3.12, "Ba–Zn": 3.59, "Zn–Sc": 3.59, "Ba–Sc": 3.62, "Sc–Ga": 3.65, "Ba–Ga": 3.65}, "lowest_mixture_of_other_formulas": [{"formula": "ZnO", "space_group": "P6_3mc", "share_of_atoms": 0.462, "formation_energy_eV_per_atom": -1.636, "structure_is_from": "the Materials Project"}, {"formula": "Ba2ScGaO5", "space_group": "Cmcm", "share_of_atoms": 0.231, "formation_energy_eV_per_atom": -3.043, "structure_is_from": "our own calculations"}, {"formula": "BaGa2O4", "space_group": "Cmc2_1", "share_of_atoms": 0.179, "formation_energy_eV_per_atom": -2.454, "structure_is_by_analogy": true}, {"formula": "Sc2O3", "space_group": "Ia-3", "share_of_atoms": 0.128, "formation_energy_eV_per_atom": -3.857, "structure_is_from": "the Materials Project"}], "energy_above_that_mixture_meV_per_atom": -7}, "structure": {"cell": {"a": 6.202, "c": 10.073}, "sites": [["Ba", "2b", "1/3", "2/3", 0], ["Zn", "6c", 0.1728, 0.8272, 0.3207], ["Sc", "2b", "1/3", "2/3", 0.6404], ["Ga", "2a", 0, 0, 0.0717], ["O", "2a", 0, 0, 0.2556], ["O", "6c", 0.1643, 0.8357, 0.5156], ["O", "6c", 0.4916, 0.5084, 0.757]], "relaxed_in": "r²SCAN", "before_relaxation": {"source": "a calculated one from the Materials Project", "space_group": "P6_3mc", "cell": {"a": 6.286, "c": 10.209}, "sites": [["Ba", "2b", "1/3", "2/3", 0], ["Zn", "6c", 0.1731, 0.8269, 0.314], ["Sc", "2b", "1/3", "2/3", 0.6334], ["Ga", "2a", 0, 0, 0.0649], ["O", "2a", 0, 0, 0.2488], ["O", "6c", 0.1644, 0.8356, 0.5087], ["O", "6c", 0.4923, 0.5077, 0.7465]]}}, "notes_on_the_results": {"notes": ["Through its 12 O, Ba shares faces with 4 Sc, edges with 9 Zn and 3 Ga, and corners with 12 Ba. Through its 4 O, Zn shares edges with 3 Ba, and corners with 4 Zn (Zn–O–Zn 102 to 109°), 3 Sc and 2 Ga. Through its 6 O, Sc shares faces with 4 Ba, and corners with 9 Zn and 3 Ga. Through its 4 O, Ga shares edges with 3 Ba, and corners with 6 Zn and 3 Sc.", "The formation energy is relative to bcc Ba, hcp Zn, hcp Sc (ferromagnetic in r²SCAN, unlike the real metal; the moments lower that metal by about 40 meV per Sc atom), α-Ga and O₂ molecules.", "The relaxed crystal is itself among the listed phases, one from the Materials Project, and the Materials Project or the COD lists a sample in its space group.", "No moments survive from a start with parallel spins.", "The band gap is direct, at Γ."]}, "run_times": {"relaxation_and_ground_state": ["r²SCAN single point, 2 runs (26 atoms): 19 s (144 k-points) and 29 s (48 k-points, spin-polarised) on 4 vCPUs.", "r²SCAN relaxation (26 atoms, 48 k-points, 5 steps): 72 s on 4 vCPUs (AMD EPYC 7R43).", "r²SCAN single point with band energies (26 atoms, 48 k-points, bands at 39 k-points): 3 s on one H100 GPU.", "r²SCAN single point with band energies (26 atoms, 48 k-points, bands at 3 k-points): 10 s on 4 vCPUs (AMD EPYC 9R45).", "Together these used 8.7 vCPU-minutes and 3 s of an H100."]}}